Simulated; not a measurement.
{"material": "amorphous Hf₃₁Zr₂₉La₂₁Nb₁₉ oxide", "nominal_atomic_percent": {"Hf": 10.37, "La": 7.02, "Nb": 6.35, "O": 66.56, "Zr": 9.7}, "how_its_cells_were_made": "The learned potential PET-MAD-S 1.6 cooled 6 melts of about 101 atoms (starting temperature 4200 to 4500 K) at 93 to 99 K/ps, with its pressure corrected to DFT's, to 45% of their starting temperature, and then to 300 K in a few ps. VASP, in r²SCAN+rVV10 without spin, then relaxed each glass's atoms and volume at 0 K. Springs kept the hot anions from pairing. So fast a quench leaves more disorder than a real glass has, and the composition may really crystallise or unmix.", "cell": "Number 1 of 6. One cell's values scatter about the glass's.", "atoms_in_the_cell": {"Hf": 10, "La": 7, "Nb": 7, "O": 68, "Zr": 10}, "structure": {"method": "A learned potential's quench, last relaxed in r²SCAN+rVV10 by our DFT code.", "cubic_cell_side_angstrom": 11.102, "positions_angstrom": {"Hf": [[6.52, 4.9, 6.99], [8.73, 3.25, 4.83], [9.68, 0.84, 2.83], [9.37, 0.28, 10.11], [9.13, 3.22, 8.69], [5.36, 8.84, 5.77], [1.11, 3.89, 7.67], [2.84, 7.1, 3.92], [0.89, 9.56, 9.36], [10.58, 0.77, 6.65]], "La": [[1.47, 1.68, 11.08], [8.8, 9.25, 5.06], [3.93, 10.39, 2.79], [6.24, 6.65, 3.16], [1.2, 3.3, 3.52], [6.32, 1.9, 0.23], [0.95, 6.19, 10.63]], "Nb": [[5.61, 2.72, 4.05], [6.36, 7.8, 8.68], [10.92, 6.31, 4.92], [3.58, 6.41, 7.62], [4.05, 8.01, 11.06], [7.55, 9.99, 1.35], [7.17, 5.64, 10.82]], "O": [[10.77, 10.3, 2.83], [8.76, 6.58, 10.66], [10.68, 5.01, 1.2], [8.11, 9.89, 10.64], [4.8, 1.17, 9.81], [7.82, 8.15, 1.87], [3.16, 6.17, 0.27], [10.94, 10.08, 5.75], [3.51, 10.19, 5.35], [10.16, 1.63, 4.66], [8.1, 7.84, 8.15], [6.27, 7.72, 10.53], [6.4, 10.49, 5.79], [4.86, 1.06, 4.05], [5.94, 10.88, 1.36], [7.96, 3.8, 10.51], [4.26, 3.3, 5.09], [11.07, 10.53, 11.01], [3.28, 7.38, 6.02], [2.27, 8.53, 2.68], [2.45, 3.1, 9.01], [8.1, 5.17, 1.64], [4.94, 3.68, 10.55], [5.42, 9.33, 7.91], [2.24, 1.29, 3.85], [10.56, 10.8, 8.52], [8.72, 11.03, 6.65], [8.81, 2.48, 6.74], [2.27, 11.01, 1.33], [1.07, 7.85, 4.95], [4.01, 5.65, 3.02], [4.6, 8.2, 4.0], [1.8, 3.09, 6.0], [8.01, 1.34, 9.0], [8.57, 0.75, 0.96], [5.44, 3.17, 2.19], [6.34, 3.05, 7.72], [8.49, 2.72, 2.83], [2.06, 8.53, 10.82], [10.97, 7.77, 0.98], [0.08, 5.41, 6.64], [8.12, 10.6, 3.11], [1.61, 0.47, 6.63], [9.69, 7.07, 3.63], [7.09, 1.9, 5.01], [2.04, 5.74, 8.34], [11.08, 7.74, 9.01], [2.16, 0.1, 9.49], [6.5, 5.71, 9.0], [2.33, 9.17, 7.93], [4.39, 9.68, 10.34], [10.92, 2.4, 7.96], [9.84, 7.4, 6.19], [5.77, 5.79, 0.94], [1.41, 5.62, 3.96], [8.45, 4.93, 7.57], [10.07, 2.29, 10.46], [10.17, 4.52, 4.37], [5.66, 6.89, 6.94], [4.23, 7.25, 9.12], [4.82, 8.31, 1.54], [2.42, 3.45, 1.33], [10.89, 2.17, 1.85], [10.6, 4.77, 9.08], [4.46, 1.17, 7.31], [4.38, 4.7, 7.46], [6.95, 4.49, 4.98], [6.95, 7.93, 4.97]], "Zr": [[4.04, 4.59, 1.2], [3.9, 10.73, 8.7], [9.81, 6.53, 7.99], [0.91, 9.5, 1.53], [7.1, 1.02, 6.87], [3.1, 1.41, 5.57], [9.41, 3.51, 1.09], [4.43, 2.9, 8.72], [1.73, 9.51, 6.04], [9.43, 6.76, 1.65]]}}, "density": {"method": "The volume that VASP's r²SCAN+rVV10 gave after the learned potential's quench.", "known_error": "It was 4% from the measured density (root mean square) in 45 oxide glasses and dense films.", "g_per_cm3": 6.56}, "thermal_conductivity": {"method": "Calculated by the harmonic theory of Allen and Feldman, in r²SCAN+rVV10 without spin, by our plane-wave PAW DFT code. That relaxed the cell's atoms again at its volume, to 0.003 eV/Å, and found its force constants by perturbation theory, at 500 eV and Γ. They were interpolated to 4×4×4 wavevectors, with the long-ranged forces of the Born charges. A mode's diffusivity sums its couplings to the others by the heat flux, and we gave that sum's delta function a Gaussian's standard deviation of 1 meV, which is four spacings of the lower half of the modes. The modes have Bose–Einstein statistics, and the structure is frozen at every temperature. Anharmonicity, the long free paths of sound waves, any electrons' heat and a film's interfaces are left out.", "known_error": "It usually reads low, and it failed its check on films. For about 55 bulk oxide glasses at room temperature, it gave a median 0.8 of the measured value, and 0.65 to 1.1 for eight in ten. About a quarter of those were measured as diffusivities, which we multiplied by our own heat capacities. For 19 oxide and nitride films the median was 0.8 too, but that range was 0.5 to 1.6, and it predicted the changes between one laboratory's films no better than assuming none. In–Zn and In–Ga–Zn oxides read 0.45 to 0.75, and no oxide of Hf or Zr could be checked. Other temperatures are nearly unchecked, and the cold values can be much lower still, as Si₃N₄'s was at 100 K.", "at_300_k_w_per_m_k": 0.829, "along_x_y_and_z_at_300_k_w_per_m_k": [0.793, 0.875, 0.819], "by_temperature_w_per_m_k": {"100 K": 0.412, "150 K": 0.569, "200 K": 0.685, "250 K": 0.769, "300 K": 0.829, "400 K": 0.904, "500 K": 0.946, "600 K": 0.971}}, "dielectric_response": {"method": "Perturbation theory in r²SCAN+rVV10 by our DFT code, on a shifted 2×2×2 mesh, with the ions' part from the harmonic modes at Γ. One soft mode can dominate that part in a cell.", "known_error": "These weren't themselves checked against measurements. In 356 oxide cells both constants were a median 2% above those of a method in VASP, whose static constant erred by about 25% against measured oxides. That one was 1.6 to 1.8 times too high for five of nine films with much La or Zr, and only 0.4 to 0.6 of the four highest measured constants, those of Nb₂O₅, SrTa₂O₆, LaLuO₃ and a bismuth borate.", "electronic_dielectric_constant": 4.47, "static_dielectric_constant": 21.1, "mean_born_charges_e": {"Hf": 5.07, "La": 4.39, "Nb": 5.45, "O": -2.52, "Zr": 5.19}}, "run_times": ["r²SCAN+rVV10 relaxation, perturbation theory with a field and Allen–Feldman sums in our DFT code (102 atoms): 705 s on 16 vCPUs (AMD EPYC)."]}